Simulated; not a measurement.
{"formula": "K4Nb2S11", "space_group": "Pca2_1", "property": "relaxed structure and ground state", "method": {"name": "LDA", "program": "dft", "in_general": "The crystal is relaxed with density functional theory in a plane-wave PAW code, using LDA, the local density approximation, with spin. DFT starts from a learned potential's guess (PET-MAD or PET-OMat) where that lies near the starting structure, and from the starting structure too where the guess goes far. A few collinear magnetic orders are tried wherever a moment survives, and the relaxation keeps the starting symmetry unless such an order lowers it. All this is at 0 K, for perfectly ordered crystals, without zero-point energy, spin–orbit coupling, a Hubbard U or long-range dispersion forces.", "caveats": ["Its PAW files were made for PBE, and in tests two programs' LDA formation energies typically differed by 0.01 eV per atom, and by 0.02 in oxides."]}, "values": {"volume_Å3_per_atom": 23.71, "density_g_per_cm3": 2.86, "formation_energy_eV_per_atom": -0.969, "band_gap_eV": 1.27, "least_direct_gap_eV": 1.27, "magnetic_order": "none"}, "structure": {"cell": {"a": 12.823, "b": 7.256, "c": 17.33}, "sites": [["K", "4a", 0.035, 0.2096, 0], ["K", "4a", 0.0833, 0.1817, 0.2996], ["K", "4a", 0.2099, 0.7999, 0.1529], ["K", "4a", 0.2218, 0.6437, 0.8993], ["Nb", "4a", 0.0637, 0.2572, 0.7479], ["Nb", "4a", 0.1235, 0.202, 0.5584], ["S", "4a", 0.0202, 0.4688, 0.6423], ["S", "4a", 0.0202, 0.0176, 0.6516], ["S", "4a", 0.0479, 0.7583, 1.0062], ["S", "4a", 0.0626, 0.4055, 0.4511], ["S", "4a", 0.0845, 0.7473, 0.3151], ["S", "4a", 0.1039, 0.5837, 0.7326], ["S", "4a", 0.1654, 0.004, 0.7996], ["S", "4a", 0.1874, 0.2489, 0.8578], ["S", "4a", 0.1936, 0.9683, 0.493], ["S", "4a", 0.2309, 0.413, 0.0769], ["S", "4a", 0.2473, 0.2274, 0.6663]], "relaxed_in": "LDA", "starting_structure": "a measured one from the Crystallography Open Database", "before_relaxation": {"space_group": "Pca2_1", "cell": {"a": 13.107, "b": 7.471, "c": 17.966}, "sites": [["K", "4a", 0.0452, 0.2098, 0], ["K", "4a", 0.0868, 0.179, 0.2975], ["K", "4a", 0.2196, 0.805, 0.1467], ["K", "4a", 0.2297, 0.6535, 0.8939], ["Nb", "4a", 0.0589, 0.259, 0.7413], ["Nb", "4a", 0.1165, 0.2082, 0.5527], ["S", "4a", 0.0139, 0.4718, 0.6401], ["S", "4a", 0.019, 0.0261, 0.6455], ["S", "4a", 0.0513, 0.7569, 0.9962], ["S", "4a", 0.0571, 0.4064, 0.4484], ["S", "4a", 0.084, 0.744, 0.3036], ["S", "4a", 0.0963, 0.5806, 0.7279], ["S", "4a", 0.1587, 0.0143, 0.7973], ["S", "4a", 0.179, 0.2597, 0.8488], ["S", "4a", 0.1853, 0.9848, 0.4884], ["S", "4a", 0.2408, 0.4174, 0.0695], ["S", "4a", 0.2427, 0.2385, 0.656]]}}, "measured": ["Measured at 293 K: a = 13.107 Å, b = 7.471 Å and c = 17.966 Å (European Journal of Solid State and Inorganic Chemistry 33, 527, 1996; COD 4030817). The relaxed volume is 8.3% smaller. In the measured cell, the relaxed fractional coordinates put every atom within 0.17 Å of its measured place."], "notes_on_the_results": {"notes": ["Relaxed K₄Nb₂S₁₁: space group Pca2_1, 68 atoms in the primitive cell, 23.71 Å³ per atom, 2.86 g/cm³", "Neighbours: K1 has 12 S at 3.16 to 4.13 Å and 1 Nb at 3.75 Å [2 more S at 4.66 to 4.71 Å]. K2 has 11 S (8 at 3.10 to 3.47 and 3 at 3.95 to 3.98 Å) and 1 Nb at 3.81 Å [1 more S at 4.11 Å]. K3 has 10 S at 3.11 to 3.81 Å [2 more S at 4.20 to 4.22 Å]. K4 has 8 S at 2.98 to 3.51 Å [1 more S at 3.77 Å]. Nb1 and Nb2 have 7 S at 2.23 to 2.76 Å [distorted NbS₇ pentagonal bipyramid]. S1 has 1 S at 2.07 Å, 2 Nb at 2.45 and 2.76 Å and 2 K at 3.47 and 3.54 Å. S2 has 2 Nb at 2.47 and 2.48 Å (87° apart) and 4 K (1 at 3.18, 2 at 3.23 and 1 at 3.81 Å). S3, S4, S6, S8 and S10 have 1 S at 2.06 to 2.08 Å, 1 Nb at 2.40 to 2.50 Å (S–S–Nb 62 to 67°) and 3 K at 2.99 to 3.51 Å. S5 has 1 Nb at 2.23 Å and 4 K at 2.98 to 3.57 Å. S7 has 1 S at 2.06 Å, 1 Nb at 2.43 Å (S–S–Nb 67°) and 4 K at 3.22 to 3.47 Å. S9 has 1 Nb at 2.23 Å and 5 K (3 at 3.06 to 3.27 and 2 at 3.90 to 3.95 Å). S11 has 1 S at 2.07 Å, 2 Nb at 2.46 and 2.75 Å and 2 K at 3.16 and 3.19 Å. The shortest Nb–Nb distance is 3.40 Å.", "Formation energy: −0.969 eV per atom, from bcc K (space group Im-3m), bcc Nb (space group Im-3m) and orthorhombic S₈ (space group Fddd).", "Magnetism: no moments survive from a start with parallel spins.", "Band gap (LDA): 1.27 eV, direct, at the zone-boundary point k = (0, 0.5, 0). The conduction bands are as low at a point near k = (0.33, 0.5, 0), to within 0.01 eV. Here k is in the reciprocal axes of the conventional cell."]}, "run_times": {"this_calculation": ["The learned potential PET-MAD, first guess at the structure, which DFT may not use (68 atoms): 13 s on 4 vCPUs (Intel Xeon).", "LDA single point, 2 runs (68 atoms): 92 s (45 k-points) and 1.7 min (6 k-points, spin-polarised) on 16 vCPUs (Intel Xeon).", "LDA relaxation (68 atoms, 6 k-points, 8 steps): 53 s on 16 vCPUs (AMD EPYC).", "LDA single point with band energies, 2 runs (68 atoms, 8 k-points): 65 s (bands at 29 k-points) and 69 s (bands at 26 k-points) on 16 vCPUs.", "Together these used 1.7 vCPU-hours."]}}